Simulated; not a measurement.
{"formula": "InF3", "space_group": "R-3c", "property": "point defect", "of": {"defect": "interstitial F"}, "method": {"name": "r²SCAN supercell at one k-point, searched from several starting structures in PBEsol, relaxed in VASP, given its energies by single points in our DFT code, corrected for its size, and set against HSE06's band edges", "program": "VASP 6.6.1 for the supercells' structures, with our DFT code for their energies, our DFT code for the band edges and the permittivity, and pydefect 0.10.1 for the correction", "known_error": "This sort of defect wasn't checked systematically, but donors' levels deeper than 0.1 eV were 0.4 eV from measured ones on average, and anion vacancies' 0.6 eV; formation energies were 0.5 eV off for Schottky and Frenkel pairs, nearly all in halides, and a like calculation of neutral oxygen vacancies was 0.8 eV off. All those tests but the oxygen vacancies' had VASP's energies for the supercells, and not our DFT code's. The cells weren't relaxed again in our DFT code, which would usually change the energies only slightly. A capture's relaxation and emission peak are more sensitive to that."}, "notes": ["Charges from +1 to −1 were calculated, in a supercell of 64 atoms whose images lie 10.6 Å apart. There, at one mean-value k-point, away from Γ, VASP relaxed eleven defect structures with PBEsol, and then, with r²SCAN, the best at each charge that the defect held. A relaxation stops, often at its first step in the second functional, once it is predicted to gain under 4 meV more in the first or 8 meV in the second, and that gain is counted. One that runs out of steps may have up to 50 meV left. The size correction (after Kumagai and Oba) uses a static permittivity of 5.8 to 6.5 by axis.", "The remaining notes are on the crystal's structure and ground state.", "The gap of a halide in r²SCAN is typically 25 to 35% too narrow, by our tests."], "caution": "Some of these results are doubtful; see the notes after them.", "values": {"host_band_gap_eV": 6.45, "stable_charges": [1, 0, -1], "transition_levels": [{"charges": "+1/0", "above_valence_band_eV": 1.45, "below_conduction_band_eV": 5.0}, {"charges": "0/-1", "above_valence_band_eV": 2.63, "below_conduction_band_eV": 3.82}], "formation_energy_with_fermi_level_at_valence_band_top_eV": {"+1": 0.54, "0": 1.99, "-1": 4.63}, "formation_energy_with_fermi_level_in_mid_gap_eV": 1.4, "growth_for_these_energies": {"favours_the_defect": "most", "chemical_potentials_from_elements_at_0_K_eV": {"F": -1.09}, "in_equilibrium_with": ["F₂ gas at 1000 K and 1 bar"]}, "opposite_growth": {"chemical_potentials_from_elements_at_0_K_eV": {"F": -3.72}, "in_equilibrium_with": ["solid InF₂ from Alexandria"], "adds_to_formation_energy_eV": 2.63}, "unpaired_electrons": {"+1": null, "0": 1, "-1": 0}, "capture_of_a_carrier": {"charge_before": 0, "captures": "electron", "zero_phonon_line_eV": 3.82, "relaxation_energy_eV": null, "mean_phonon_energy_meV": null, "huang_rhys_factor": null, "classical_barrier_to_nonradiative_capture_eV": null, "emission_peak_if_radiative_eV": null, "emission_width_at_300_K_eV": null}}, "structure": {"cell": {"a": 5.294, "c": 14.604}, "sites": [["In", "6b", 0, 0, 0], ["F", "18e", 0.3667, 0, 0.25]], "relaxed_in": "r²SCAN", "starting_structure": "a measured one from the Crystallography Open Database"}, "ground_state": {"method": "r²SCAN", "program": "our DFT code", "energy_above_hull_meV_per_atom": 0, "magnetic_order": "none"}, "notes_on_the_results": {"notes": ["Aligned by the mean electrostatic potential, HSE06's valence-band top lies 0.97 eV below r²SCAN's, and its conduction-band bottom 0.35 eV above r²SCAN's, whose gap is 5.13 eV with the supercell's settings. Unless it is said below, a deep level stays put while those edges move, so its depth changes by that edge's shift.", "The formation energies and levels are from single points in our DFT code with r²SCAN, at the same k-point, on the structures that VASP relaxed: the perfect cell's and the defect's at charges of +1, 0 and −1. The elements' energies are our DFT code's too, as the chemical potentials are. The structures, the spins, the orbitals that decide which states count and the relaxation that follows a capture are VASP's. So are r²SCAN's own gap and band edges above, and the energy by which the perfect crystal traps a carrier, which therefore compares only roughly with the energies here.", "At a charge of −1, it has 2 In at 2.16 to 2.20 Å and 4 F at 2.46 to 2.62 Å, and one F atom has moved 1.1 Å away from it. At a charge of 0, with one unpaired electron and 90% of the atoms' spin on two F, it has 2 F at 1.96 to 2.33 Å and 2 In at 2.32 to 2.37 Å, and one F atom has moved 0.9 Å away from it. At a charge of +1, it has 2 F at 1.70 Å.", "From its element at 0 K, whatever else that would form, it costs 1.09 eV less.", "At a charge of 0 the defect can capture an electron from the conduction-band bottom, which frees 3.82 eV. The energy that the atoms then give to phonons is too sensitive to the small forces that were left on the initial structure, so it isn't given, and nor is what follows from it. Any error in HSE06's gap passes into these energies.", "The spin isn't settled, since with two unpaired electrons the charge of +1 lies only about 0.09 eV higher than with none.", "F₂ is taken as no richer than at 1000 K and 1 bar, and all else is at 0 K. With the Fermi level less than 1.82 eV below the conduction-band bottom its energy is below zero, so it would form until it had pushed the Fermi level back.", "By this method, the last hole at a charge of +1 is bound hardly more deeply, if at all, than one that traps itself in the perfect crystal, which gains 1.75 eV with its self-interaction avoided. So it may belong or pass to the host, and that charge may not be stable. Each charge's spin was chosen at a k-point that splits degenerate levels, and in PBEsol unless another came close there, so a higher one may be the true one. Only the nearest neighbours are listed, so longer bonds may be left out. HSE06 often makes so wide a gap too narrow, by a few tenths of an eV or, in the widest, by over 2 eV, so levels may lie further from one edge or both than is given, and one just inside the true gap may be missed. The edges' error also passes into the formation energies of charged states, and of those with a shallow or localised carrier."]}, "run_times": {"this_property": ["Our DFT code, r²SCAN single point (8 atoms, 108 k-points): 9 s on 4 vCPUs (Intel Xeon Platinum 8375C).", "Our DFT code, HSE06 single point with band energies (8 atoms, 50 k-points, bands at 2 k-points): 12 s on 16 vCPUs (AMD EPYC).", "Our DFT code, r²SCAN single point with band energies (8 atoms, 196 k-points, bands at 4 k-points): 7 s on 4 vCPUs (AMD EPYC).", "Our DFT code, r²SCAN DFPT Γ-point phonons, permittivity and Born charges with their ground state (8 atoms, 108 k-points, further k-points of its own for the field's response): 16 s on 16 vCPUs (AMD EPYC).", "pydefect, finite-size charge corrections, 14 runs: 2 to 3 s each on 4 vCPUs (AMD EPYC), summing to 36 s.", "Our DFT code, r²SCAN single point, 4 runs (1 k-point): from 11 s (64 atoms) to 50 s (65 atoms, spin-polarised) on 4 vCPUs (Intel Xeon), summing to 2.1 min.", "Its runs, timed or not, include those on the perfect crystal, and any on an element, but not those behind its hull of competing phases."]}}